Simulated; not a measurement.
{"formula": "Co2Pt3Zn", "space_group": "P4/mmm", "property": "Bader charges", "method": {"name": "r²SCAN, with Bader's analysis of the density", "program": "our DFT code", "known_error": "In our tests on over 100 crystals, our DFT code's and VASP's mean charges of an element differed by 0.01 e in the median, and by about 0.3 e at most, in perchlorates, where our DFT code's match a calculation with all the electrons."}, "notes": ["A Bader charge is not an oxidation state: in a salt it's usually smaller, and in an alloy it also counts how the atoms share the space.", "Our own script averages the atoms' charges, and gives any maximum of the density on a bond between two like atoms of a non-metal or metalloid to those atoms.", "Electrons between the atoms, as in an electride, count as an atom's unless the density has a maximum there.", "The values leave out spin–orbit coupling.", "The remaining notes are on the crystal's structure and ground state.", "r²SCAN puts the magnetic metals Cr, Fe and Co too low in energy beside many of their compounds, so one that has been made can seem unstable, most of all where that element is among its competing phases.", "r²SCAN can give a metal moments that are too large, or that the real one lacks, and can choose the wrong order."], "values": {"mean_charges_e": {"Co": 0.61, "Pt": -0.61, "Zn": 0.62}, "mean_basin_volumes_Å3": {"Co": 10.0, "Pt": 17.2, "Zn": 10.1}}, "structure": {"cell": {"a": 2.732, "c": 10.969}, "sites": [["Co", "2g", 0, 0, 0.167], ["Pt", "1c", 0.5, 0.5, 0], ["Pt", "2h", 0.5, 0.5, 0.3312], ["Zn", "1b", 0, 0, 0.5]], "relaxed_in": "r²SCAN", "starting_structure": "a calculated one from the Alexandria database"}, "ground_state": {"method": "r²SCAN", "program": "our DFT code", "energy_above_hull_meV_per_atom": 19, "magnetic_order": "ferromagnetic"}, "run_times": {"this_property": ["Our DFT code, r²SCAN single point with Bader charges (6 atoms, 1,296 k-points, spin-polarised): 67 s on 4 vCPUs (AMD EPYC)."]}}